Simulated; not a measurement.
{"formula": "Hf6Fe5Ni", "space_group": "Immm", "property": "relaxed structure and formation energy", "method": {"name": "r²SCAN", "program": "our DFT code", "known_error": "On magnetic metals in our tests, it missed measured formation enthalpies by 0.08 eV per atom and volumes by 2% on average. Its competing phases and elements may have used any of our builds. Put on one zero, their energies agreed within 0.13 meV per atom in nine of ten, but about one magnetic run in fifty ended in another state."}, "notes": ["A learned potential took the relaxation's first steps, and DFT finished it. No distortion of lower symmetry was looked for, except any that an order of spins or orbitals brings, so the crystal may be unstable against one.", "The values with spin–orbit coupling rest on a further run, with no atom moved and the spins started along c. All the others leave it out. In our tests on six compounds, our DFT code and VASP differed by 0.01 eV per atom on average in the coupling's effect on the formation energy.", "The hull is built from a list of measured and predicted phases of these elements, in the same method. Most of those were relaxed by a learned potential and then loosely by DFT, which in a few left the potential's cell as it was.", "In our tests the cohesive energies of 22 transition metals missed by 0.4 eV per atom on average, and a compound carries its elements' errors in proportion.", "The states at the Fermi level are averaged over about 0.1 eV.", "A label such as Hf1 counts that element's sites, in the structure's order.", "Our list of phases has no other structure of this formula, so none was compared.", "r²SCAN puts the magnetic metals Cr, Fe and Co too low in energy beside many of their compounds, so one that has been made can seem unstable, most of all where that element is among its competing phases. In our tests, the formation energies of CoSb, Co₂P, Zr₂Co, HfCo₂, FeGe, FeSi and Cr₃Si lay about 0.1 to 0.2 eV per atom above measured ones, but those of Pt's alloys with Cr or Fe (CrPt₃, FePt, FePt₃ and Fe₃Pt) lay about as far below.", "r²SCAN can give a metal moments that are too large, or that the real one lacks, and can choose the wrong order."], "values": {"formation_energy_eV_per_atom": -0.177, "energy_above_hull_meV_per_atom": 67, "cohesive_energy_eV_per_atom": 5.69, "band_gap_eV": 0.0, "states_at_fermi_level_per_eV_per_atom": 0.41, "unenhanced_sommerfeld_coefficient_mJ_per_K2_per_mol_of_atoms": 0.96, "density_g_per_cm3": 12.52, "volume_Å3_per_atom": 15.57, "magnetic_order": "antiferromagnetic", "kind_of_order_is_decided_in_this_method": true, "net_moment_μB_per_formula_unit": 0.0, "formation_energy_with_spin_orbit_eV_per_atom": -0.19, "band_gap_with_spin_orbit_eV": 0.0, "states_at_fermi_level_with_spin_orbit_per_eV_per_atom": 0.38, "dimensions_of_bonding": 3, "is_polar": false, "nearest_neighbours_Å": {"Hf–Fe": 2.7, "Hf–Ni": 2.74}, "neighbours": {"Hf1": "6 Fe (2 at 2.70, 2 at 2.71 and 2 at 2.74 Å), 2 Ni at 2.74 Å and 6 Hf (1 at 3.07, 4 at 3.17 and 1 at 3.18 Å)", "Hf2": "7 Fe (1 at 2.70, 2 at 2.72 and 4 at 2.73 Å), 1 Ni at 2.75 Å and 6 Hf at 3.10 to 3.17 Å", "Fe1": "8 Hf (4 at 2.71 and 4 at 2.73 Å), 2 Ni at 3.12 Å and 4 Fe at 3.15 Å", "Fe2": "8 Hf (2 at 2.70, 4 at 2.72 and 2 at 2.73 Å) and 6 Fe (2 at 3.12, 2 at 3.15 and 2 at 3.17 Å)", "Fe3": "8 Hf (2 at 2.70, 4 at 2.73 and 2 at 2.74 Å), 4 Fe (2 at 3.12 and 2 at 3.17 Å) and 2 Ni at 3.16 Å", "Ni": "8 Hf (4 at 2.74 and 4 at 2.75 Å) and 6 Fe (2 at 3.12 and 4 at 3.16 Å)"}, "lowest_mixture_of_other_formulas": [{"formula": "HfFe2", "space_group": "Fd-3m", "share_of_atoms": 0.625, "formation_energy_eV_per_atom": -0.256, "structure_is_from": "the Materials Project"}, {"formula": "Hf", "share_of_atoms": 0.208}, {"formula": "HfNi", "space_group": "Cmcm", "share_of_atoms": 0.167, "formation_energy_eV_per_atom": -0.5, "structure_is_from": "the Materials Project"}], "energy_above_that_mixture_meV_per_atom": 67}, "structure": {"cell": {"a": 4.465, "b": 6.249, "c": 13.393}, "sites": [["Hf", "4g", 0, 0.2459, 0], ["Hf", "8l", 0, 0.252, 0.3319], ["Fe", "2b", 0, 0.5, 0.5], ["Fe", "4i", 0, 0, 0.1657], ["Fe", "4j", 0.5, 0, 0.3333], ["Ni", "2c", 0.5, 0.5, 0]], "relaxed_in": "r²SCAN", "before_relaxation": {"source": "a calculated one from the Alexandria database", "space_group": "Immm", "cell": {"a": 4.458, "b": 6.244, "c": 13.38}, "sites": [["Hf", "4g", 0, 0.2482, 0], ["Hf", "8l", 0, 0.2506, 0.3324], ["Fe", "2b", 0, 0.5, 0.5], ["Fe", "4i", 0, 0, 0.1656], ["Fe", "4j", 0.5, 0, 0.3321], ["Ni", "2c", 0.5, 0.5, 0]]}}, "notes_on_the_results": {"notes": ["The formation energy is relative to hcp Hf, ferromagnetic bcc Fe and ferromagnetic fcc Ni."]}, "run_times": {"relaxation_and_ground_state": ["The learned potential PET-OMat, first guess at the structure, which DFT may not use (12 atoms): 17 s on 4 vCPUs (AMD EPYC).", "Our DFT code, r²SCAN single point, 7 runs (12 atoms): from 17 s (48 k-points, spin-polarised) to 1.8 min (192 k-points, spin-polarised, light settings) on 4 vCPUs (Intel Xeon), summing to 7.0 min.", "Our DFT code, r²SCAN single point, 39 runs (spin-polarised): from 9 s (12 atoms, 243 k-points, light settings) to 6.0 min (24 atoms, 150 k-points, light settings) on 16 vCPUs, summing to 51 min.", "Our DFT code, r²SCAN relaxation, 6 runs (spin-polarised): from 20 s (12 atoms, 200 k-points, 7 steps) to 3.9 min (24 atoms, 120 k-points, 6 steps) on 16 vCPUs, summing to 9.2 min.", "Our DFT code, r²SCAN single point (12 atoms, 192 k-points, spin-polarised, light settings): 2.2 min on 4 vCPUs (Intel Xeon).", "Our DFT code, r²SCAN single point with band energies (24 atoms, 240 k-points, bands at 133 k-points, spin-polarised): 69 s on 16 vCPUs (AMD EPYC).", "Our DFT code, r²SCAN single point with density of states (24 atoms, 64 k-points, 512-point k-mesh for the density of states, spin-polarised): 54 s on 16 vCPUs (Intel Xeon).", "Our DFT code, r²SCAN+SOC single point with density of states (24 atoms, 64 k-points, 512-point k-mesh for the density of states): 3.0 min on 16 vCPUs (AMD EPYC).", "Together these used 18 vCPU-hours."]}}